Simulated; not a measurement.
{"formula": "Cu2CdGeS4", "space_group": "I-42m", "property": "orbital make-up of the electronic states", "method": {"name": "r²SCAN, with Löwdin's projections of the states", "program": "our DFT code", "known_error": "In our tests on 61 crystals, our DFT code and VASP agreed within 0.05 eV on a centre and 1 point on a share nine times in ten, but another choice of orbitals often changes a share by 10 to 60% of itself, and typically moves a centre by 0.1 eV, or by 0.3 for an early metal's d and 0.7 for a metal's p."}, "notes": ["Our DFT code projects the states on free atoms' orbitals, made orthogonal by Löwdin's method, and our own script averages over energy, so counts and shares are approximate.", "A shell's centre is the mean energy of the middle 80% of its filled states, over all its element's atoms, and its marks are the means around their 10% and 90% points. Its count includes its share of the bonds, so a formally empty shell has one too.", "In our tests against measurement (in arXiv:1505.05245 and arXiv:2007.11150), r²SCAN put the d states of Zn and Cd 1.6 to 3.2 eV too high.", "Energies are from the valence-band top, and states are counted down to −12 eV, or −17 for Cd 4d, Ge 4s, Ge 4p and S 3p. A shell may have gaps between its marks, so its centre is a mean and needn't be a level. Weight in a distant band can pull a mark far out, and the centre too.", "The shares of the highest filled and the lowest empty state are means over any states that are degenerate with them. Those within 0.3 eV can differ, since a flatter band nearby can outweigh that state.", "The remaining notes are on the crystal's structure and ground state.", "r²SCAN puts Cu's and Ag's filled d levels too high, so such a compound's gap is typically 0.6 to 1.1 eV too narrow, and can close."], "caution": "Some of these results are doubtful; see the notes after them.", "structure": {"cell": {"a": 5.495, "c": 10.474}, "sites": [["Cu", "4d", 0, 0.5, 0.25], ["Cd", "2a", 0, 0, 0], ["Ge", "2b", 0, 0, 0.5], ["S", "8i", 0.2267, 0.2267, 0.3663]], "relaxed_in": "r²SCAN", "starting_structure": "a calculated one from the Alexandria database"}, "values": {"filled_shells": {"Cu 3d": {"electrons_per_atom": 9.8, "centre_eV": -1.79, "lower_mark_eV": -3.9, "upper_mark_eV": -0.7}, "Cd 4d": {"electrons_per_atom": 10.0, "centre_eV": -8.95, "lower_mark_eV": -9.3, "upper_mark_eV": -8.3}, "Ge 4s": {"electrons_per_atom": 1.2, "centre_eV": -10.89, "lower_mark_eV": -15.3, "upper_mark_eV": -5.8}, "Ge 4p": {"electrons_per_atom": 2.2, "centre_eV": null, "lower_mark_eV": null, "upper_mark_eV": -2.6}, "S 3p": {"electrons_per_atom": 4.8, "centre_eV": -4.06, "lower_mark_eV": -6.7, "upper_mark_eV": -1.0}}, "shares_within_0.3_eV_of_the_valence_band_top_percent": {"Cu 3d": 52, "S 3p": 44, "Ge 4p": 1, "the rest": 3}, "shares_within_0.3_eV_of_the_conduction_band_bottom_percent": {"S 3p": 25, "Ge 4s": 15, "Cu 3d": 5, "the rest": 55}, "shares_of_the_highest_filled_state_percent": {"Cu 3d": 50, "S 3p": 47, "the rest": 2}, "shares_of_the_lowest_empty_state_percent": {"S 3p": 17, "Ge 4s": 16, "Cu 3d": 2, "the rest": 65}}, "ground_state": {"method": "r²SCAN", "program": "our DFT code", "energy_above_hull_meV_per_atom": 0, "magnetic_order": "none"}, "notes_on_the_results": {"notes": ["Part of Ge 4p lies far down, among the s bands, which pull its lower mark down to −14.0 eV, and can pull its centre too, which comes out at −7.33 eV, so neither is given as a value.", "The rest of the states lies in shells that aren't named, such as most elements' outer s, or in no orbital, as between the atoms. At the conduction-band bottom it is so large that the named shells are a poor description. Most metals' empty p shells aren't projected on, so their neighbours' counts and shares take in part of that weight."]}, "run_times": {"this_property": ["Our DFT code, r²SCAN single point with density of states (8 atoms, 6×6×6 k-mesh, 12×12×12 k-mesh for the density of states): 14 s on 16 vCPUs (AMD EPYC)."]}}